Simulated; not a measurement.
{"formula": "SrZr(BO3)2", "space_group": "R-3", "property": "band gap under pressure", "method": {"name": "r²SCAN, from cells of slightly less and more volume with the shape and atoms relaxed, at 0 K", "program": "dft", "known_error": "In our tests of r²SCAN on nine mostly stiff crystals without moments, the gap's dE/d ln V was on average 1.0 eV from the measured one and its dE/dP 7 meV per GPa, though a soft crystal's error per GPa can be many times that."}, "notes": ["The remaining notes are on the crystal's structure and ground state.", "The gap in r²SCAN is typically 20 to 30% too narrow, by our tests."], "values": {"gap_slope_with_pressure_meV_per_GPa": 22.8, "gap_slope_with_log_volume_eV": -2.32, "least_direct_gap_slope_with_log_volume_eV": -2.32, "hydrostatic_bulk_modulus_GPa": 102}, "structure": {"cell": {"a": 5.049, "c": 16.655}, "sites": [["Sr", "3a", 0, 0, 0], ["Zr", "3b", 0, 0, 0.5], ["B", "6c", 0, 0, 0.2401], ["O", "18f", 0.0375, 0.4268, 0.908]], "relaxed_in": "r²SCAN", "starting_structure": "a calculated one, made by putting other elements into a structure from the Materials Project or the Crystallography Open Database and relaxing it with the learned potential PET-OMat"}, "ground_state": {"method": "r²SCAN", "program": "dft", "energy_above_hull_meV_per_atom": 0, "band_gap_eV": 5.27, "magnetic_order": "none"}, "notes_on_the_results": {"notes": ["With 2% less and more volume (steps of 0.02 in ln V), and the shape and atoms relaxed, the pressure changes by +2.14 and −1.93 GPa, which is a bulk modulus of 102 GPa. Each 1% of volume changes a by 0.15% and c by 0.70%.", "The r²SCAN gap changes by +46 meV when squeezed and by −47 meV when stretched, so dE/d ln V is −2.32 eV and dE/dP is 22.8 meV per GPa.", "The gap stays direct, so the least direct gap has nearly the same slope."]}, "run_times": {"this_property": ["r²SCAN relaxation in a fixed cell, 5 runs (10 atoms, 320 k-points): from 6 s (1 step) to 11 s (5 steps) on 16 vCPUs (AMD EPYC), summing to 40 s.", "r²SCAN single point with band energies, 3 runs (10 atoms, 81 k-points, bands at 50 k-points): 9 to 10 s each on 4 vCPUs (AMD EPYC), summing to 29 s.", "Together these used 13 vCPU-minutes."]}}